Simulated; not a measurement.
{"formula": "Rb3Ca2MgCl9", "space_group": "P-3m1", "property": "relaxed structure and formation energy", "method": {"name": "r²SCAN+rVV10", "program": "dft"}, "notes": ["A learned potential took the relaxation's first steps, and DFT finished it. No distortion of lower symmetry was looked for, except any that an order of spins or orbitals brings, so the crystal may be unstable against one.", "The hull is built from a list of measured and predicted phases of these elements, in the same method. Most of those were relaxed by a learned potential and then loosely by DFT, which in a few left the potential's cell as it was.", "A label such as Rb1 counts that element's sites, in the structure's order.", "The formation energy is relative to bcc Rb, fcc Ca, hcp Mg and Cl₂ molecules.", "Our list of phases has no other structure of this formula, so none was compared.", "The gap of a halide in r²SCAN+rVV10 is typically 25 to 35% too narrow, by our tests."], "values": {"formation_energy_eV_per_atom": -2.52, "energy_above_hull_meV_per_atom": 12, "cohesive_energy_eV_per_atom": 3.89, "band_gap_eV": 5.82, "gap_is_direct": false, "least_direct_gap_eV": 5.95, "density_g_per_cm3": 2.67, "volume_Å3_per_atom": 28.17, "magnetic_order": "none", "dimensions_of_bonding": 3, "is_polar": false, "nearest_neighbours_Å": {"Mg–Cl": 2.48, "Ca–Cl": 2.66, "Rb–Cl": 3.68}, "neighbours": {"Rb1": "12 Cl (6 at 3.68 and 6 at 3.69 Å) [RbCl₁₂ cuboctahedron]", "Rb2": "12 Cl at 3.68 Å [RbCl₁₂ cuboctahedron]", "Ca": "6 Cl (3 at 2.66 and 3 at 2.67 Å) [CaCl₆ octahedron]", "Mg": "6 Cl at 2.48 Å [MgCl₆ octahedron]", "Cl1": "2 Ca at 2.66 Å (180° apart) and 4 Rb at 3.68 Å", "Cl2": "1 Mg at 2.48 Å, 1 Ca at 2.67 Å and 4 Rb (3 at 3.68 and 1 at 3.69 Å)"}, "lowest_mixture_of_other_formulas": [{"formula": "RbCaCl3", "space_group": "Pnma", "share_of_atoms": 0.667, "formation_energy_eV_per_atom": -2.646, "structure_is_from": "Alexandria"}, {"formula": "RbMgCl3", "space_group": "P6_3/mmc", "share_of_atoms": 0.333, "formation_energy_eV_per_atom": -2.307, "structure_is_from": "the Materials Project"}], "energy_above_that_mixture_meV_per_atom": 12}, "structure": {"cell": {"a": 7.355, "c": 9.021}, "sites": [["Rb", "1a", 0, 0, 0], ["Rb", "2d", "1/3", "2/3", 0.3328], ["Ca", "2d", "1/3", "2/3", 0.8228], ["Mg", "1b", 0, 0, 0.5], ["Cl", "3e", 0.5, 0, 0], ["Cl", "6i", 0.1595, 0.8405, 0.6579]], "relaxed_in": "r²SCAN+rVV10", "before_relaxation": {"source": "a calculated one from the Alexandria database", "space_group": "P-3m1", "cell": {"a": 7.487, "c": 9.188}, "sites": [["Rb", "1a", 0, 0, 0], ["Rb", "2d", "1/3", "2/3", 0.334], ["Ca", "2d", "1/3", "2/3", 0.8235], ["Mg", "1b", 0, 0, 0.5], ["Cl", "3e", 0.5, 0, 0], ["Cl", "6i", 0.1596, 0.8404, 0.6577]]}}, "notes_on_the_results": {"notes": ["Through its 6 Cl, Ca shares corners with 3 Ca (Ca–Cl–Ca 180°) and 3 Mg. Through its 6 Cl, Mg shares corners with 6 Ca. That count leaves out Rb.", "No moments survive from a start with parallel spins.", "The band gap is indirect, from A to Γ. The least direct gap lies at Γ."], "on_the_method": {"known_error": "On compounds with a large volume per atom in our tests, it missed measured formation enthalpies by 0.06 eV per atom and volumes by 1.7% on average. Its competing phases and elements may have used any of our builds. Put on one zero, their energies agreed within 0.13 meV per atom in nine of ten, but about one magnetic run in fifty ended in another state."}}, "run_times": {"relaxation_and_ground_state": ["The learned potential PET-MAD, first guess at the structure, which DFT may not use (15 atoms): 11 s on 4 vCPUs (Intel Xeon).", "r²SCAN+rVV10 single point (15 atoms, 18 k-points, spin-polarised): 7 s on 4 vCPUs (AMD EPYC).", "r²SCAN+rVV10 relaxation (15 atoms, 18 k-points, 6 steps): 11 s on 4 vCPUs (AMD EPYC).", "r²SCAN+rVV10 relaxation (15 atoms, 100 k-points, 2 steps): 6 s on 16 vCPUs (AMD EPYC).", "r²SCAN+rVV10 single point with band energies (15 atoms, 18 k-points, bands at 24 k-points): 5 s on 16 vCPUs (AMD EPYC).", "r²SCAN+rVV10 single point with band energies (15 atoms, 18 k-points, bands at 6 k-points): 21 s on 4 vCPUs (Intel Xeon).", "Together these used 6.3 vCPU-minutes."]}}